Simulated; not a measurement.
{"series": "Permittivity and gap: perovskite CaTiO₃ with 2 Na for Ca in 8 formula units, made neutral, with its cations in a quasi-random order, stress-free", "what_changes": "what makes it neutral", "about": "These values are gathered from the members' own records, and the series may have further members that aren't given here. A pair of members is compared in the methods that have both. The methods disagree on it if two put it in opposite orders, each by more than any stated margin, and it's otherwise too close to tell if one is within that margin. Signs are counted likewise. A percentage is null where the mean size is within the margin. Agreement between methods doesn't show that they're right.", "quantities": [{"quantity": "1000 over the mean static permittivity", "methods_and_checks": ["DFT in VASP at 0 K, in small ordered cells, from structures that the learned potential PET-MAD proposed. Each functional has its own relaxations. A ferroelectric cell's permittivity is that of one frozen domain. So a dopant or strain that makes it more polar can lower it here, and yet raise it at room temperature, by bringing the Curie point nearer. No such permittivity has a check against measurements. Of the checks against measurements that bear on such cells, r²SCAN+rVV10 passed 2 and missed 3, as the members' records say. It missed the check of changes with doping and alloying. A doped cell is one arrangement in one shape of cell, either of which can decide the sign of a change. Undoped CaTiO₃'s permittivity in r²SCAN+rVV10 is about 290 to 590 along its axes, against a measured 170 at room temperature (quoted by Železný and others)."], "members": [{"member": "2 Nb for Ti", "note": "As the cell repeats, its added Na and Nb atoms form endless rows of sites under 4 Å apart. By formal charges, its ions' shifts give a polarisation in µC/cm² of 17 in r²SCAN+rVV10, 18.5 in PBEsol and 14.7 in the LDA. Its own record lists a doubt.", "r²SCAN+rVV10": 6.7, "PBEsol": 7.7, "LDA": 8.6}, {"member": "2 Ta for Ti", "note": "As the cell repeats, its added Na and Ta atoms form endless rows of sites under 4 Å apart. Its own record lists a doubt.", "LDA": 9.0}]}, {"quantity": "the permittivity between fields of ±1 MV/cm along the most polarisable axis", "methods_and_checks": ["DFT in VASP at 0 K, in small ordered cells, from structures that the learned potential PET-MAD proposed. Each functional has its own relaxations. Of the checks against measurements that bear on such cells, r²SCAN+rVV10 passed none and missed 1, as the members' records say. A doped cell is one arrangement in one shape of cell, either of which can decide the sign of a change."], "members": [{"member": "2 Nb for Ti", "note": "As the cell repeats, its added Na and Nb atoms form endless rows of sites under 4 Å apart. Its own record lists a doubt.", "r²SCAN+rVV10": 129.0, "PBEsol": 135.0, "LDA": 107.0}, {"member": "2 Ta for Ti", "note": "As the cell repeats, its added Na and Ta atoms form endless rows of sites under 4 Å apart. Its own record lists a doubt.", "LDA": 100.0}]}, {"quantity": "the gap, in eV", "methods_and_checks": ["DFT in VASP at 0 K, in small ordered cells, from structures that the learned potential PET-MAD proposed. Each functional has its own relaxations, but for the hybrids and any G₀W₀, which are on the r²SCAN+rVV10 structures. Of the checks against measurements that bear on such cells, HSE06 passed 1 and missed none, as the members' records say. A doped cell is one arrangement in one shape of cell, either of which can decide the sign of a change."], "members": [{"member": "2 Nb for Ti", "note": "As the cell repeats, its added Na and Nb atoms form endless rows of sites under 4 Å apart. Its own record lists a doubt.", "r²SCAN+rVV10": 2.81, "PBEsol": 2.44, "LDA": 2.43, "HSE06": 3.94, "dielectric-dependent hybrid": 3.94}, {"member": "2 Ta for Ti", "note": "As the cell repeats, its added Na and Ta atoms form endless rows of sites under 4 Å apart. Its own record lists a doubt.", "r²SCAN+rVV10": 2.9, "PBEsol": 2.53, "LDA": 2.51, "HSE06": 4.06, "dielectric-dependent hybrid": 4.09}], "agreement": {"margin": 0.02, "all methods": {"on_each_member's_sign": {"agree": 2, "disagree": 0}, "on_each_pair's_order": {"agree": 1, "disagree": 0}}, "PBEsol against r²SCAN+rVV10": {"on_each_member's_sign": {"agree": 2, "disagree": 0}, "on_each_pair's_order": {"agree": 1, "disagree": 0}, "mean_difference": -0.37, "mean_absolute_difference_as_percent_of_the_mean_size": 13.0, "mean_absolute_difference_in_changes_between_members_as_percent_of_their_mean_size": 0.0}, "LDA against r²SCAN+rVV10": {"on_each_member's_sign": {"agree": 2, "disagree": 0}, "on_each_pair's_order": {"agree": 1, "disagree": 0}, "mean_difference": -0.385, "mean_absolute_difference_as_percent_of_the_mean_size": 13.5, "mean_absolute_difference_in_changes_between_members_as_percent_of_their_mean_size": 11.1}, "HSE06 against r²SCAN+rVV10": {"on_each_member's_sign": {"agree": 2, "disagree": 0}, "on_each_pair's_order": {"agree": 1, "disagree": 0}, "mean_difference": 1.14, "mean_absolute_difference_as_percent_of_the_mean_size": 40.1, "mean_absolute_difference_in_changes_between_members_as_percent_of_their_mean_size": 33.3}, "dielectric-dependent hybrid against r²SCAN+rVV10": {"on_each_member's_sign": {"agree": 2, "disagree": 0}, "on_each_pair's_order": {"agree": 1, "disagree": 0}, "mean_difference": 1.16, "mean_absolute_difference_as_percent_of_the_mean_size": 40.6, "mean_absolute_difference_in_changes_between_members_as_percent_of_their_mean_size": 66.7}}}]}